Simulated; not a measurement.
{"formula": "Ba3LaRhO6", "space_group": "R-3c", "property": "electric field gradients and quadrupole couplings", "method": {"name": "r²SCAN", "program": "dft", "known_error": "In our tests on 74 crystals, 83 quadrupole couplings of various elements lay typically 10% from the measured ones, and within 25% four times in five, though small ones can be far off."}, "notes": ["The gradients are for atoms at rest. Vzz is the tensor's principal value of largest size. A coupling is the size of eQVzz/h, for the isotope's tabulated quadrupole moment Q (Stone, IAEA, INDC(NDS)-0833, 2021).", "The remaining notes are on the crystal's structure and ground state.", "In our tests on compounds of Rh, Ir, Pd, Pt or Au with oxygen or a halogen, the gap in r²SCAN was typically 30 to 50% narrower than HSE06's, which may itself be too wide."], "caution": "Some of these results are doubtful; see the notes after them.", "values": {"sites": {"Ba": {"Vzz_1e21_V_per_m2": -12.3, "asymmetry": 0.98, "isotope": "137Ba", "quadrupole_coupling_size_MHz": 70.3, "highest_NQR_line_MHz": 40.4}, "La": {"Vzz_1e21_V_per_m2": -39.5, "asymmetry": 0.0, "Vzz_axis": "along c", "isotope": "139La", "quadrupole_coupling_size_MHz": 197, "highest_NQR_line_MHz": 42.2}, "Rh": {"Vzz_1e21_V_per_m2": 2.63, "asymmetry": 0.0}, "O": {"Vzz_1e21_V_per_m2": 8.9, "asymmetry": 0.18, "isotope": "17O", "quadrupole_coupling_size_MHz": 5.51, "highest_NQR_line_MHz": 1.64}}}, "structure": {"cell": {"a": 10.356, "c": 11.926}, "sites": [["Ba", "18e", 0.3692, 0, 0.25], ["La", "6a", 0, 0, 0.25], ["Rh", "6b", 0, 0, 0], ["O", "36f", 0.0203, 0.1736, 0.3934]], "relaxed_in": "r²SCAN", "starting_structure": "a guess, made by putting other elements into another crystal's structure, and relaxing or resizing it with learned potentials"}, "ground_state": {"method": "r²SCAN", "program": "dft", "energy_above_hull_meV_per_atom": 0, "magnetic_order": "none"}, "notes_on_the_results": {"notes": ["Where the asymmetry is near 1, Vzz's sign and axis say little."]}, "run_times": {"this_property": ["r²SCAN single point with electric field gradients (22 atoms, 112 k-points): 16 s on 4 vCPUs (AMD EPYC)."]}}